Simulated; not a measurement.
{"formula": "CeIr3", "space_group": "R-3m", "property": "magnetic ground state among collinear orders", "method": {"name": "r²SCAN", "program": "dft", "known_error": "On compounds of Ce, Yb and the actinides in our tests, it told rightly whether a magnet has a net moment or is an antiferromagnet in 29 of 41, and gave moments to 30 of 43 that have no magnetic order."}, "notes": ["The moments are spins alone, and a site's is that within a sphere whose radius is about 0.4 of its atom's shortest bond.", "A label such as Ce1 counts that element's sites, in the structure's order.", "The values with spin–orbit coupling rest on a further run, with no atom moved and the spins started along c. All the others leave it out.", "The polarisation is averaged over about 0.1 eV.", "r²SCAN leaves the 4f electron of trivalent Ce at the Fermi level, which can make an insulator a metal. A partly filled 4f shell has several states in r²SCAN, and a calculation can end in one that is up to 0.1 eV per atom above the lowest.", "The moment on Ce is the spin alone, without the orbital moment, which opposes the spin and is usually larger."], "caution": "Some of these results are doubtful; see the notes after them.", "structure": {"cell": {"a": 5.291, "c": 26.413}, "sites": [["Ce", "3a", 0, 0, 0], ["Ce", "6c", 0, 0, 0.1384], ["Ir", "3b", 0, 0, 0.5], ["Ir", "6c", 0, 0, 0.3333], ["Ir", "18h", 0.1663, 0.8337, 0.2511]], "relaxed_in": "r²SCAN", "starting_structure": "a measured one from the Crystallography Open Database"}, "values": {"magnetic_order": "ferromagnetic", "kind_of_order_is_decided_in_this_method": false, "net_moment_μB_per_formula_unit": 0.08, "magnetisation_T": 0.013, "site_moments_μB": {"Ce1": 0.38, "Ir2": -0.07}, "spin_polarisation_at_fermi_level_percent": 1, "with_spin_orbit": {"sizes_of_spin_moments_μB": {"Ce": {"from": 0.0, "to": 0.34}}, "net_spin_moment_μB_per_formula_unit": 0.09}, "without_it_on_the_same_k_points": {"sizes_of_spin_moments_μB": {"Ce": {"from": 0.01, "to": 0.4}}, "net_spin_moment_μB_per_formula_unit": 0.08}, "list_of_orders": [{"order": "parallel spins", "energy_meV_per_magnetic_atom": 0}, {"order": "spins opposed in none of the Ce1–Ce1 pairs at 5.29 Å and all at 9.32 Å", "energy_meV_per_magnetic_atom": 0.6}, {"order": "spins opposed in 2/3 of the Ce1–Ce1 pairs at 5.29 Å and 2/3 at 9.32 Å (0.2 μB on Ce)", "energy_meV_per_magnetic_atom": 5.2}, {"order": "spins opposed in 2/3 of the Ce1–Ce1 pairs at 5.29 Å and 1/3 at 9.32 Å (0.2 μB on Ce)", "energy_meV_per_magnetic_atom": 5.3}]}, "ground_state": {"method": "r²SCAN", "program": "dft", "energy_above_hull_meV_per_atom": 0}, "notes_on_the_results": {"notes": ["By their coarse meshes of k-points, the list's energies can be several meV off.", "The magnetic order is undecided, since the lowest states are too close to rank with confidence. The values are for one of them. DFT often gives a metal weak moments that the real one lacks, so this one's may not be real.", "This is the lowest state found from five collinear starts. The list's distances and energies, per magnetic atom, are from rougher runs with fewer k-points, on the structure relaxed from parallel spins. With the full k-points, and relaxed only where that promised a gain, the best other state lies 0.1 meV per magnetic atom higher. The list leaves out the state without moments, which lies at +5.4. The atoms that count as magnetic here are 1/3 of the Ce."]}}